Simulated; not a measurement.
{"formula": "Ba2GeTe5", "space_group": "Cm", "property": "band gap", "method": {"name": "HSE06, without phonons or spin–orbit coupling, but for the values that name the coupling", "program": "dft", "known_error": "In our tests on 27 semiconductors to which it gave under 1 eV, HSE06 missed the measured gap by 0.2 eV on average."}, "notes": ["HSE06's band edges were sought on its k-mesh, at points where the ground state's bands lie at or near their edges, and where its own levels pointed to a narrower gap. So a place that symmetry doesn't fix is usually taken from those bands, and is only rough.", "The change that spin–orbit coupling makes to the gap is from HSE06 made self-consistent with it.", "Coordinates of k are in the reciprocal axes of the conventional cell."], "caution": "The crystal's structure or ground state is in some doubt; see the notes after the results.", "values": {"band_gap_eV": 0.65, "gap_type": "indirect", "valence_top_at": "zone-boundary point k = (0, 0, 0.5)", "conduction_bottom_at": "near k = (0.55, 0, −0.17)", "least_direct_gap_eV": 0.83, "least_direct_gap_at": "zone-boundary point k = (0, 0, 0.5)", "band_gap_with_spin_orbit_eV": 0.61, "least_direct_gap_with_spin_orbit_eV": 0.83}, "structure": {"cell": {"a": 8.946, "b": 11.41, "c": 7.585, "beta": 128.61}, "sites": [["Ba", "4b", 0, 0.2466, 0], ["Ge", "2a", 0.1248, 0, 0.6368], ["Te", "2a", 0.3028, 0, 0.0665], ["Te", "2a", 0.3904, 0, 0.5703], ["Te", "2a", 0.7367, 0, -0.0049], ["Te", "4b", 0.4813, 0.2909, 0.5161]], "relaxed_in": "r²SCAN+rVV10", "starting_structure": "a calculated one from the Alexandria database"}, "ground_state": {"method": "r²SCAN+rVV10", "program": "dft", "energy_above_hull_meV_per_atom": 90, "band_gap_eV": 0.31, "band_gap_with_spin_orbit_eV": 0.29, "magnetic_order": "none"}, "notes_on_the_results": {"notes": ["The remaining notes are on the crystal's structure and ground state.", "The crystal lies 90 meV per atom above another structure of this formula, one built by analogy with a form of Ba₂SnTe₅, in space group Pnma."]}, "run_times": {"this_property": ["HSE06 single point with band energies, 2 runs (8 atoms): 11 s (16 k-points, bands at 1 k-point) and 27 s (60 k-points, bands at 5 k-points) on 16 vCPUs (AMD EPYC).", "HSE06+SOC single point with band energies (8 atoms, 16 k-points, bands at 1 k-point): 74 s on 16 vCPUs (AMD EPYC).", "Together these used 30 vCPU-minutes."]}}